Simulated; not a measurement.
{"material": "amorphous SiO₂/largely crystalline HfO₂ with an oxide layer of 50% Nb and 50% Zr", "family": "dipole layers between amorphous silica and largely crystalline hafnia", "design": {"dopant": "Nb", "codopant": "Zr", "share": 50}, "added_cations_1e14_per_cm2": {"Nb": 3.63, "Zr": 3.63}, "method": "Learned potentials made this structure. NEP89 quenched the two films, and PET-MAD relaxed them, and then, with every mass set to 25 u, melted the middle of the stack at 5000 K, held it at 3200 K for 4.5 ps, cooled it to 1400 K in 9 ps and then to 100 K, and relaxed it. r²SCAN at 500 eV (PAW, Γ point, dipole correction) then relaxed it for up to 12 steps, towards 0.12 eV/Å. Atoms tagged 0 stayed where the potentials put them, and those tagged 2 moved as one body. The undoped stacks' and crystalline oxides' values were calculated beforehand in the DFT code, with the same PAW files. A threshold shift is the vacuum step of a blank, which is the same stack with a layer of HfO₂, less this stack's.", "check_against_measurements": "This method missed its check: for six elements, differences between mean shifts were 0.32 V off, where 0.25 was allowed and predicting no change gives 0.44. That supports a large change's direction, and not its size. The other quantities are unchecked. No measured shift was compared for Nb. No measured shift was compared for Zr.", "limits": "There is no silicon channel, gate metal or fixed charge, and the layer was put at the interface by hand. The potentials have no explicit long-range electrostatics. PET-MAD's energies favour large dipoles more than r²SCAN's do, so it probably exaggerates differences between layers. The slab's free faces can set its gap. The melt's height is fixed by an assumed volume for each oxide, which the added thickness mostly repeats.", "note": "This is one small glass. Its step scatters from glass to glass by 0.6 to 1.2 V, depending on the layer, so only the mean of many is a prediction. A state's shares are as the DFT code divides it among the atoms, and another division would give other shares.", "zero_of_the_shifts": "The blank only adds HfO₂ to HfO₂, which should shift nothing, yet its vacuum step lies 0.26 ± 0.05 V from that of the stack with no layer, for an unknown cause. So the zero of these shifts is unsure by about that much, and those from the blank were mostly more negative than the measured ones. This layer's mean shift is negative from the blank and positive from the stack with no layer, so the calculation doesn't show which way it moves a threshold.", "threshold_shift_of_all_cells_V": {"mean": -0.132, "standard_error": 0.067, "cells": 126, "mean_from_the_stack_with_no_layer": 0.133}, "r2SCAN": {"vacuum_step_hafnia_less_silica_eV": -0.233, "slab_gap_eV": 3.443, "highest_filled_state_shares": {"O": 0.96, "Si": 0.0, "Hf": 0.04, "Nb": 0.0, "Zr": 0.0}, "lowest_empty_state_shares": {"O": 0.3, "Si": 0.0, "Hf": 0.02, "Nb": 0.67, "Zr": 0.01}, "threshold_shift_V": -1.287, "largest_force_left_eV_per_angstrom": 0.101, "dopants": {"Nb": {"effective_coordination_number": 4.78, "oxygen_bond_angstrom": 1.919, "share_of_its_oxygens_on_Si": 0.29, "share_of_its_oxygens_on_Hf": 0.41}, "Zr": {"effective_coordination_number": 5.62, "oxygen_bond_angstrom": 2.105, "share_of_its_oxygens_on_Si": 0.18, "share_of_its_oxygens_on_Hf": 0.68}}, "Si_O_Si_bridges": 42, "oxygens_on_one_Si": 11, "O_O_bonds": 0}, "structure_from_the_learned_potentials": {"cell_angstrom": [10.5, 10.5, 30.0], "elements": "O Si O Si O O O Si O O Si Si O O Si Si O Si O Si O O O O O O Si O O Si Si O Si O O O O O O O O O Si O Si Si Si Si O O O O O O O O Si Si O O O O Si Si O O Si O O O O Si O O Hf O Hf O O O O O O O Hf Hf O Hf O O O O O O O O O O O Hf O Hf O O O Hf Hf O Hf O Hf O O O O Hf O O O O O Hf Hf Hf O Hf O Hf O O O O O Hf Hf O Hf Hf Hf O Hf O Hf O O Nb O Zr O O O Nb O O O O Nb O Zr O O O O O Nb Zr Zr O O O", "tags": "10011010111001110001011000111001110010000001100101111000100010110011111012112111111111122212211122222221211122212221212122211111222121122221112211111111111111111111111111", "positions_angstrom": [[6.022, 0.752, 12.317], [8.084, 5.656, 6.821], [2.458, 1.23, 8.017], [10.243, 0.885, 12.459], [4.371, 6.269, 10.164], [4.621, 7.228, 5.726], [2.292, 3.129, 10.1], [8.967, 0.831, 7.405], [4.698, 6.792, 12.823], [5.789, 8.296, 10.783], [2.166, 1.897, 11.167], [7.81, 8.662, 7.022], [7.625, 8.585, 8.655], [7.959, 4.02, 13.408], [1.077, 6.922, 12.409], [6.643, 9.24, 9.8], [8.011, 5.58, 8.449], [2.859, 3.557, 5.988], [8.404, 7.239, 6.494], [5.086, 6.463, 14.415], [5.014, 1.647, 7.463], [1.166, 8.391, 13.025], [5.765, 4.979, 14.464], [6.356, 9.006, 6.39], [0.539, 3.223, 8.185], [4.599, 8.04, 8.189], [5.263, 1.98, 11.597], [9.008, 4.642, 10.738], [6.826, 6.072, 11.51], [5.016, 5.669, 6.14], [3.93, 6.607, 8.615], [7.644, 10.076, 10.748], [1.267, 7.399, 9.467], [10.042, 8.505, 15.13], [9.648, 1.973, 6.456], [4.716, 5.544, 7.718], [1.738, 0.669, 10.214], [10.43, 6.488, 9.173], [6.643, 5.344, 6.056], [5.637, 10.237, 8.979], [2.336, 6.854, 8.373], [2.965, 3.714, 7.599], [6.07, 1.26, 8.61], [5.628, 3.247, 12.542], [5.37, 6.831, 11.341], [10.417, 3.417, 6.666], [4.815, 8.59, 6.66], [0.699, 9.252, 14.317], [9.85, 0.458, 8.699], [10.226, 10.247, 11.275], [8.683, 1.347, 12.452], [0.89, 2.045, 12.176], [1.776, 7.032, 10.943], [3.967, 4.629, 5.393], [7.546, 1.38, 7.963], [0.984, 8.976, 9.265], [7.533, 0.173, 12.268], [3.644, 0.997, 6.875], [3.87, 9.921, 6.445], [9.304, 4.615, 6.436], [3.652, 1.706, 11.755], [1.226, 3.705, 5.684], [9.201, 5.55, 9.515], [6.443, 3.605, 13.93], [8.76, 9.914, 6.617], [3.258, 1.998, 5.628], [0.392, 10.364, 9.813], [7.725, 9.606, 13.439], [5.772, 2.109, 10.016], [3.737, 6.3, 15.381], [0.159, 0.21, 13.85], [2.073, 2.758, 8.551], [3.127, 10.319, 18.805], [3.145, 9.094, 22.785], [8.398, 3.91, 18.998], [8.448, 7.631, 20.982], [1.393, 7.98, 23.071], [8.382, 7.696, 16.99], [1.285, 7.754, 20.951], [1.416, 6.302, 16.573], [1.713, 3.852, 17.167], [3.135, 7.782, 19.207], [4.939, 2.526, 20.768], [4.843, 3.193, 17.154], [3.081, 1.147, 20.439], [3.239, 6.298, 20.558], [4.841, 10.492, 20.741], [10.143, 0.067, 24.174], [8.392, 4.165, 24.6], [4.891, 4.164, 24.607], [10.036, 10.16, 18.742], [8.395, 1.359, 24.549], [1.395, 9.419, 24.598], [4.938, 7.737, 20.95], [4.884, 5.195, 20.778], [1.526, 5.198, 20.538], [10.142, 9.094, 22.784], [8.392, 9.416, 24.6], [4.892, 6.607, 24.55], [3.144, 5.314, 24.176], [10.14, 1.317, 22.589], [3.145, 0.064, 24.176], [1.39, 6.608, 24.543], [8.298, 2.423, 20.893], [1.389, 1.36, 24.546], [9.945, 1.028, 20.392], [10.12, 6.414, 20.486], [1.302, 0.034, 20.622], [6.643, 0.065, 24.176], [3.145, 3.845, 22.785], [8.391, 2.729, 23.074], [1.798, 8.632, 17.306], [6.639, 3.846, 22.786], [3.145, 1.318, 22.594], [4.893, 9.415, 24.603], [1.254, 3.679, 19.224], [6.638, 6.568, 22.594], [10.408, 4.93, 15.164], [6.64, 9.096, 22.784], [1.426, 2.501, 20.922], [10.142, 6.567, 22.59], [8.392, 7.98, 23.074], [6.641, 5.314, 24.178], [3.196, 6.966, 17.272], [10.251, 5.082, 18.795], [8.13, 9.289, 18.362], [6.258, 10.5, 18.595], [4.869, 9.062, 19.305], [1.396, 4.166, 24.6], [3.144, 6.568, 22.592], [4.896, 1.358, 24.552], [6.823, 2.445, 18.651], [8.394, 6.606, 24.544], [4.989, 3.892, 19.162], [6.745, 6.472, 20.479], [10.144, 3.843, 22.784], [4.893, 7.978, 23.075], [1.394, 2.729, 23.072], [10.144, 5.314, 24.173], [10.207, 7.558, 18.81], [6.615, 1.158, 20.406], [8.194, 10.404, 20.308], [4.892, 2.727, 23.076], [6.641, 1.32, 22.592], [10.058, 6.462, 12.158], [8.357, 5.642, 12.58], [8.456, 5.17, 20.59], [1.193, 9.0, 19.258], [1.81, 5.832, 13.371], [4.457, 0.822, 16.313], [6.601, 5.047, 18.962], [1.687, 5.045, 15.105], [4.376, 8.67, 17.139], [3.073, 2.618, 18.932], [10.074, 2.521, 19.01], [2.774, 3.417, 14.947], [2.969, 10.007, 16.629], [3.6, 5.394, 18.541], [6.314, 1.422, 16.783], [6.643, 7.985, 19.066], [6.571, 2.455, 15.068], [6.013, 7.639, 15.0], [8.495, 4.67, 17.142], [2.188, 9.575, 14.98], [3.075, 2.646, 16.666], [7.863, 8.521, 15.1], [9.736, 6.148, 16.996], [8.199, 6.727, 13.995], [1.947, 1.123, 16.798], [7.618, 10.239, 16.523]]}, "structure_after_r2SCAN": {"cell_angstrom": [10.5, 10.5, 30.0], "elements": "O Si O Si O O O Si O O Si Si O O Si Si O Si O Si O O O O O O Si O O Si Si O Si O O O O O O O O O Si O Si Si Si Si O O O O O O O O Si Si O O O O Si Si O O Si O O O O Si O O Hf O Hf O O O O O O O Hf Hf O Hf O O O O O O O O O O O Hf O Hf O O O Hf Hf O Hf O Hf O O O O Hf O O O O O Hf Hf Hf O Hf O Hf O O O O O Hf Hf O Hf Hf Hf O Hf O Hf O O Nb O Zr O O O Nb O O O O Nb O Zr O O O O O Nb Zr Zr O O O", "tags": "10011010111001110001011000111001110010000001100101111000100010110011111012112111111111122212211122222221211122212221212122211111222121122221112211111111111111111111111111", "positions_angstrom": [[6.009, 0.84, 12.28], [8.084, 5.656, 6.821], [2.458, 1.23, 8.017], [10.188, 0.918, 12.434], [4.387, 6.27, 10.145], [4.621, 7.228, 5.726], [2.266, 3.129, 10.1], [8.967, 0.831, 7.405], [4.613, 6.842, 12.744], [5.806, 8.318, 10.772], [2.146, 1.896, 11.168], [7.81, 8.662, 7.022], [7.625, 8.585, 8.655], [7.906, 4.047, 13.362], [1.018, 6.965, 12.342], [6.649, 9.256, 9.788], [8.011, 5.58, 8.449], [2.859, 3.557, 5.988], [8.404, 7.239, 6.494], [4.987, 6.536, 14.329], [5.014, 1.647, 7.463], [1.001, 8.442, 12.932], [5.719, 5.083, 14.372], [6.356, 9.006, 6.39], [0.539, 3.223, 8.185], [4.599, 8.04, 8.189], [5.231, 2.045, 11.549], [8.989, 4.621, 10.736], [6.824, 6.116, 11.523], [5.016, 5.669, 6.14], [3.93, 6.607, 8.615], [7.631, 10.166, 10.675], [1.261, 7.402, 9.45], [9.939, 8.47, 15.114], [9.648, 1.973, 6.456], [4.716, 5.544, 7.718], [1.729, 0.67, 10.209], [10.43, 6.488, 9.173], [6.643, 5.344, 6.056], [5.637, 10.237, 8.979], [2.336, 6.854, 8.373], [2.965, 3.714, 7.599], [6.07, 1.26, 8.61], [5.558, 3.356, 12.433], [5.367, 6.856, 11.317], [10.417, 3.417, 6.666], [4.815, 8.59, 6.66], [0.552, 9.252, 14.255], [9.85, 0.458, 8.699], [10.197, 10.274, 11.259], [8.656, 1.444, 12.357], [0.883, 2.03, 12.189], [1.781, 7.057, 10.917], [3.967, 4.629, 5.393], [7.546, 1.38, 7.963], [0.984, 8.976, 9.265], [7.515, 0.273, 12.184], [3.644, 0.997, 6.875], [3.87, 9.921, 6.445], [9.304, 4.615, 6.436], [3.638, 1.72, 11.73], [1.226, 3.705, 5.684], [9.196, 5.547, 9.531], [6.364, 3.704, 13.825], [8.76, 9.914, 6.617], [3.258, 1.998, 5.628], [0.386, 10.364, 9.81], [7.72, 9.664, 13.303], [5.752, 2.142, 9.977], [3.662, 6.38, 15.294], [-0.033, 0.21, 13.84], [2.073, 2.758, 8.551], [2.895, 10.511, 18.579], [2.898, 9.329, 22.533], [8.188, 4.168, 18.665], [8.218, 7.863, 20.697], [1.146, 8.215, 22.818], [8.126, 7.882, 16.877], [1.04, 7.984, 20.706], [1.216, 6.465, 16.314], [1.528, 4.011, 16.878], [2.903, 7.972, 18.986], [4.71, 2.754, 20.506], [4.674, 3.339, 16.948], [2.841, 1.362, 20.202], [2.998, 6.501, 20.334], [4.593, 10.72, 20.52], [9.896, 0.302, 23.921], [8.145, 4.4, 24.347], [4.644, 4.399, 24.354], [9.799, 10.38, 18.543], [8.148, 1.594, 24.296], [1.148, 9.654, 24.345], [4.685, 7.949, 20.72], [4.655, 5.412, 20.538], [1.279, 5.414, 20.297], [9.895, 9.33, 22.532], [8.145, 9.652, 24.347], [4.646, 6.842, 24.297], [2.897, 5.549, 23.923], [9.893, 1.552, 22.336], [2.898, 0.299, 23.924], [1.143, 6.844, 24.29], [8.073, 2.649, 20.664], [1.142, 1.595, 24.294], [9.721, 1.282, 20.157], [9.9, 6.632, 20.225], [1.078, 0.268, 20.388], [6.396, 0.3, 23.923], [2.898, 4.08, 22.532], [8.144, 2.964, 22.821], [1.579, 8.808, 17.096], [6.392, 4.081, 22.534], [2.898, 1.553, 22.341], [4.646, 9.65, 24.35], [1.03, 3.91, 18.95], [6.391, 6.803, 22.341], [10.22, 4.987, 14.878], [6.394, 9.331, 22.531], [1.178, 2.737, 20.653], [9.896, 6.802, 22.337], [8.145, 8.215, 22.821], [6.394, 5.549, 23.925], [2.971, 7.141, 17.06], [10.061, 5.308, 18.499], [7.904, 9.479, 18.231], [6.023, 10.704, 18.403], [4.623, 9.267, 19.108], [1.149, 4.402, 24.347], [2.897, 6.803, 22.34], [4.649, 1.593, 24.299], [6.68, 2.637, 18.409], [8.147, 6.841, 24.291], [4.75, 4.116, 18.925], [6.512, 6.67, 20.234], [9.897, 4.078, 22.532], [4.646, 8.213, 22.822], [1.148, 2.964, 22.82], [9.897, 5.55, 23.92], [10.016, 7.774, 18.553], [6.398, 1.395, 20.191], [7.963, 10.636, 20.109], [4.645, 2.962, 22.824], [6.394, 1.555, 22.339], [9.995, 6.513, 12.072], [8.338, 5.691, 12.612], [8.238, 5.398, 20.282], [0.967, 9.225, 19.03], [1.769, 5.901, 13.289], [4.253, 0.995, 16.124], [6.354, 5.256, 18.696], [1.484, 5.072, 14.986], [4.179, 8.832, 16.946], [2.838, 2.804, 18.667], [9.846, 2.756, 18.744], [2.645, 3.476, 14.735], [2.793, 10.166, 16.438], [3.312, 5.554, 18.33], [6.134, 1.564, 16.639], [6.379, 8.19, 18.859], [6.439, 2.524, 14.918], [5.879, 7.768, 14.863], [8.283, 4.973, 16.851], [2.073, 9.615, 14.804], [2.923, 2.744, 16.446], [7.676, 8.652, 15.004], [9.558, 6.443, 16.718], [8.138, 6.784, 14.018], [1.734, 1.259, 16.547], [7.438, 10.376, 16.362]]}, "run_times": ["melt and quench of 2 cells with the learned potential PET-MAD, 64 runs (170 atoms): 2,002 to 7,638 s each on 4 vCPUs (AMD EPYC, Intel Xeon).", "r²SCAN relaxation, 128 runs (170 atoms): 120 to 1,322 s each on 16 vCPUs (AMD EPYC, Intel Xeon).", "HSE06 single point, 4 runs (170 atoms): 693 to 792 s each on 16 vCPUs (AMD EPYC)."]}